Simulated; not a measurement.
{"film": "amorphous In–Ga–Zn oxide (In:Ga:Zn = 1:3:6)", "defect": "one added H", "method": "Plane-wave PAW DFT in VASP 6.6.1, with the potentials In_d, Ga_d_GW, Zn, O and H, at 450 eV, in a periodic amorphous cell of about 72 metal atoms, made self-consistent at the one k-point (¼, ¼, ¼). Each run begins with a rough one in PBEsol, which in a charged cell gives a BRMIX warning, as it starts from neutral atoms. Every run is a single point at a structure that r²SCAN relaxed in our DFT code, in a cell that a learned potential had quenched. A defect's structure is a minimum from a search about one site. It needn't be the lowest there, nor its charge the stable one. The cell has one defect for about 100 O, and a uniform background cancels any charge. Its O are matched to the perfect film's by the least movement, which also names any vacant site, and a distance from the defect is from the nearest of that site and its H. r²SCAN and LAK are meta-GGAs, and HSE06 is a screened hybrid. A shift is a core electron's binding energy, as XPS sees it, less its element's mean in the perfect cell. An initial-state shift has no hole, and is that of the depth of r²SCAN's 1s level, for the metals too. A shift with the hole comes from the cost in total energy of taking an electron from one atom's O 1s, In 3d, Ga 2p or Zn 2p shell and out of the cell, while the valence electrons relax, without spin, and the atoms and the other core electrons are held. That cost less the 1s level's depth is set against its mean over eight O, or two atoms of that metal, drawn at random from the perfect cell, and the difference is added to the initial-state shift. A defect's cell is aligned with the perfect one on the levels of the half of the atoms that lie furthest from the defect. The atoms described are any hydroxyl's O, the nearest metal to any H on metal and, where electrons are trapped, the nearby metal or pair of metals whose spheres gain most s electrons in r²SCAN. Beside an H, those must also match the metals that hold the electrons in our DFT code. If that leaves no O or no metal, the most changed one is added, which is that within 4 Å whose 1s level the defect moves most, up or down. In, Ga and Zn count as bonded to O within 2.65, 2.35 and 2.5 Å, and to H within 2.45, 2.2 and 2.25, and H to O within 1.3.", "film's_making": "The film is modelled by 8 cubic, periodic and stoichiometric cells of 154 atoms, with no surface and no hydrogen of their own. A learned potential cooled each from a melt, at 10 K/ps from 1,900 to 700 K, at no pressure. r²SCAN relaxed the cells to zero pressure, though a cube keeps a shear stress of about 1 GPa, and aged them: it put a vacancy (neutral, and +2) or a proton at each O, or a hydride beside each metal atom, relaxed, undid that and relaxed again, and kept any form that was over 0.04 eV lower with no O–O or metal–metal bond. A wider search can still find lower ones. A sputtered or ALD film isn't made so, and its structure may differ.", "known_errors": "An initial-state shift can have the wrong sign beside a defect: in our first 450 or so defects, r²SCAN's hole added 0.4 to 1.0 eV at a hydroxyl, and took 0.3 to 1.0 eV from a metal with trapped electrons, 0.2 ± 0.1 from a hydride's metal and 0.1 ± 0.2 from an O beside a vacancy. Beside a charged defect that was alone, with no free carriers, the shifts would be roughly 0.2 eV higher for each positive charge and lower for each negative one, which can be 100% of them, and that isn't added. The few drawn atoms leave the zero of the shifts with a hole unsure by about 0.04 eV, or 8% of a shift of 0.5 eV. In five defects' cells, a cutoff of 600 eV or four k-points moved r²SCAN's shifts by at most 0.01 eV, or 2% of their mean size. Between gases, such shifts were within about 5% of those of PySCF with all electrons, though each metal had only two or three gases. No larger cell was tried, and no second code has repeated a film.", "lab_check": "Against hydroxyls' measured O 1s shifts in eight crystalline hydroxides and oxyhydroxides, r²SCAN's were 14% (0.16 eV) off on average, mostly too small, which passes our bar of 25%. LAK's and HSE06's were 12% off. In amorphous InGaZnO₄, ZnGa₂O₄ and ZnAl₂O₄, seven separations of O 1s from a metal's line, less the same in that metal's own oxide, were 92% (0.23 eV) off in r²SCAN, which misses that bar, though the sources themselves scatter by 0.1 to 0.3 eV. The shifts of metal–metal bonds in GaSe and InSe had the right sign and were 33% too small, but are too few for a test. No shift at a vacancy or a hydride was checked.", "series": "XPS shifts: added H atoms in amorphous In–Ga–Zn oxide (In:Ga:Zn = 1:3:6)", "cell": {"name": "cell 1, site 138", "atoms_with_no_defect": "In7 Ga21 Zn42 O84", "side_Å": 12.53, "film's_density_g/cm³": 5.44}, "charge": "−1", "hydrogen_is": "H on metal", "atoms_within_4_Å_of_the_defect_or_described_below,_by_their_numbers_in_this_cell,_xyz_in_Å": "H 154: 0.00 0.00 0.00; Zn 53: 0.55 1.30 -0.67; Ga 15: 0.22 -2.37 -0.27; O 126: -0.57 -1.76 -1.85; O 108: 1.72 -1.94 0.63; Zn 69: -2.28 -1.39 -0.79; O 138: -1.32 -2.30 0.87; O 74: -0.27 -0.19 2.82; O 101: 2.58 1.22 -0.15; Zn 42: 1.31 -1.07 2.32; O 146: -2.89 0.34 -0.44; O 105: 0.75 2.80 0.76; Zn 29: 2.96 -0.63 0.07; O 95: -0.50 2.35 -1.97; Ga 25: -1.61 -1.35 2.51; Ga 13: 2.25 1.91 1.69; O 92: 1.33 0.59 -3.12; Zn 46: -0.19 -0.76 -3.49; Zn 66: -3.19 1.06 1.30; O 147: 2.89 0.14 2.23; Ga 27: -0.78 3.26 1.67", "about_this_form": ["This form came from a search for H on metal, which usually isn't the lowest at this charge: in r²SCAN a hydroxyl beside a metal–metal bond is often lower."], "atoms": [{"line": "O 1s of atom 92", "is": "the most changed O within 4 Å", "neighbours_(and_how_many_O_each_metal_has)": "Ga at 1.87 Å (4 O), Ga at 1.88 Å (4 O), Zn at 2.07 Å (4 O)", "from_the_defect_Å": 3.44, "in_the_perfect_film": "Ga at 1.89 Å (4 O), Ga at 1.91 Å (4 O), Zn at 2.21 Å (5 O), Zn at 2.24 Å (4 O)", "moved_from_there_Å": 0.23, "initial-state_shift_in_r²SCAN_eV": 0.3, "of_which_the_change_from_the_perfect_film_eV": -0.19, "shift_with_the_hole_eV": {"r²SCAN": 0.38, "LAK": 0.41, "HSE06": 0.42}}, {"line": "Zn 2p of atom 53", "is": "the nearest metal to an H on metal", "neighbours": "O at 1.97, 2.08 and 2.09 Å; H at 1.56 Å; nearest metal Ga at 2.97 Å", "from_the_defect_Å": 1.56, "in_the_perfect_film": "O at 2.00, 2.01, 2.02, 2.07 and 2.21 Å; nearest metal Ga at 2.83 Å", "moved_from_there_Å": 0.95, "initial-state_shift_in_r²SCAN_eV": 0.23, "of_which_the_change_from_the_perfect_film_eV": 0.27, "shift_with_the_hole_eV": {"r²SCAN": 0.02, "LAK": 0.0, "HSE06": -0.03}}], "other_atoms_within_4_Å": {"columns": "the atom (and its neighbours), its distance from the defect in Å, its initial-state shift in r²SCAN, and the change in that from the perfect film, in eV", "rows": ["Ga 15 (4 O) 2.40 -0.09 0.08", "O 126 (GaZn3) 2.62 -0.09 -0.08", "O 108 (GaZn2) 2.67 0.01 -0.05", "Zn 69 (4 O) 2.79 -0.32 0.00", "O 138 (Ga2Zn2) 2.79 0.50 0.02", "O 74 (GaZn2) 2.84 -0.33 -0.07", "O 101 (GaZn3) 2.85 0.01 -0.02", "Zn 42 (4 O) 2.87 0.04 0.07", "O 146 (Zn3) 2.94 -0.76 -0.07", "O 105 (Ga3Zn, was Ga2Zn) 3.00 0.22 0.18", "Zn 29 (4 O) 3.03 0.30 -0.06", "O 95 (Ga2Zn) 3.10 0.17 0.10", "Ga 25 (4 O) 3.27 -0.30 -0.01", "Ga 13 (5 O) 3.40 0.36 0.09", "Zn 46 (4 O) 3.58 0.14 -0.22", "Zn 66 (4 O) 3.60 -0.12 -0.04", "O 147 (Ga2Zn2) 3.65 0.52 -0.04", "Ga 27 (4 O) 3.74 0.17 0.04"]}, "initial-state_shifts_in_r²SCAN_of_the_cell's_84_O": {"mean_change_from_the_perfect_film_of_the_10_within_4_Å_eV": -0.02, "greatest_eV": {"here": 0.92, "at_the_same_sites_in_the_perfect_film": 0.93}, "number_over_+0.8_eV": {"here": 2, "at_the_same_sites_in_the_perfect_film": 2}}, "rough_addition_to_the_shifts_beside_the_defect_if_it_were_alone,_with_no_background_or_free_carriers,_as_a_point_charge_in_the_film's_calculated_static_permittivity_eV": -0.23, "mean_seconds_for_one_hole_on_16_vCPUs,_with_the_last_two_starting_from_r²SCAN's_orbitals": {"the start in PBEsol": 232, "r²SCAN": 309, "LAK": 388, "HSE06": 2433}, "run_times": ["r²SCAN ground state, with core levels and field gradients, in VASP, 2 runs (154 to 155 atoms): 414 to 618 s each on 16 vCPUs (Intel Xeon).", "single points with a core hole in r²SCAN, then LAK, then HSE06, in VASP, 2 runs (155 atoms): 3,334 to 3,395 s each on 16 vCPUs (AMD EPYC, Intel Xeon).", "LAK ground state, with core levels and field gradients, in VASP (155 atoms): 464 s on 16 vCPUs (AMD EPYC).", "HSE06 ground state, with core levels and field gradients, in VASP (155 atoms): 2,178 s on 16 vCPUs (AMD EPYC)."]}